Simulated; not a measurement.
{"formula": "RbKMo2N4", "space_group": "I-4", "property": "band gap", "method": {"name": "HSE06, without phonons or spin–orbit coupling", "program": "dft", "known_error": "In our tests HSE06 closed several narrow gaps, of up to 0.3 eV, and an optical one of 0.75 eV. A zero can also be false where the real crystal has a lower symmetry."}, "notes": ["The calculation keeps the crystal's symmetry, so it could miss a gap that needs orbitals or charges to order, or atoms to pair."], "structure": {"cell": {"a": 5.888, "c": 8.576}, "sites": [["Rb", "2a", 0, 0, 0], ["K", "2c", 0, 0.5, 0.25], ["Mo", "2b", 0, 0, 0.5], ["Mo", "2d", 0, 0.5, 0.75], ["N", "8g", 0.082, 0.2485, 0.6263]], "relaxed_in": "r²SCAN", "starting_structure": "a calculated one from the Open Quantum Materials Database"}, "values": {"band_gap_eV": 0.0}, "ground_state": {"method": "r²SCAN", "program": "dft", "energy_above_hull_meV_per_atom": 42, "band_gap_eV": 0.0, "magnetic_order": "none"}, "run_times": {"this_property": ["HSE06 single point with band energies (8 atoms, 5×5×5 k-mesh, bands at 11 k-points): 27 s on 16 vCPUs (Intel Xeon).", "HSE06 single point (8 atoms, 5×5×5 k-mesh): 27 s on 16 vCPUs (Intel Xeon).", "Together these used 14 vCPU-minutes."]}}